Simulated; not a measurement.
{"formula": "In5Ga4Sn2", "space_group": "C2/m", "property": "orbital make-up of the electronic states", "method": {"name": "r²SCAN, with Löwdin's projections of the states", "program": "our DFT code", "known_error": "In our tests on 61 crystals, our DFT code and VASP agreed within 0.05 eV on a centre and 1 point on a share nine times in ten, but another choice of orbitals often changes a share by 10 to 60% of itself, and typically moves a centre by 0.1 eV, or by 0.3 for an early metal's d and 0.7 for a metal's p."}, "notes": ["Our DFT code projects the states on free atoms' orbitals, made orthogonal by Löwdin's method, and our own script averages over energy, so counts and shares are approximate.", "A shell's centre is the mean energy of the middle 80% of its filled states, over all its element's atoms, and its marks are the means around their 10% and 90% points. Its count includes its share of the bonds, so a formally empty shell has one too.", "Energies are from the Fermi level, and states are counted down to −17 eV. A shell may have gaps between its marks, so its centre is a mean and needn't be a level. Weight in a distant band can pull a mark far out, and the centre too.", "Densities of states are of both spins, and are converged to about 5%, except beside narrow peaks and in dips. Those at the Fermi level are averaged over about 0.1 eV, so beside a steep edge they take in its tail.", "The rest of the states lies in shells that aren't named, such as most elements' outer s, or in no orbital, as between the atoms.", "These states are calculated without spin–orbit coupling, which would split In 5p and Sn 5p.", "The remaining notes are on the crystal's structure and ground state.", "r²SCAN puts grey tin, the reference for Sn, about 0.1 eV per atom too far below white tin, the metal (against the real difference in Mehl et al., arXiv:2010.07168). So a metal's formation energy can be about 0.1 eV too high for each Sn atom, as our fit to measured intermetallics also finds, with a wide scatter. That changes its energy above the hull only where elemental Sn is a competing phase."], "caution": "The crystal's structure or ground state is in some doubt; see the notes after the results.", "structure": {"cell": {"a": 22.271, "b": 3.127, "c": 7.987, "beta": 101.64}, "sites": [["In", "2a", 0, 0, 0], ["In", "4i", 0.3578, 0, -0.0117], ["In", "4i", 0.3992, 0, 0.6443], ["Ga", "4i", 0.1271, 0, 0.6898], ["Ga", "4i", 0.4712, 0, 0.332], ["Sn", "4i", 0.2502, 0, 0.6737]], "relaxed_in": "r²SCAN", "starting_structure": "a calculated one from the Alexandria database"}, "values": {"filled_shells": {"In 5s": {"electrons_per_atom": 1.3, "centre_eV": -4.66, "lower_mark_eV": -8.5, "upper_mark_eV": -1.1}, "In 5p": {"electrons_per_atom": 1.7, "centre_eV": -3.63, "lower_mark_eV": -8.5, "upper_mark_eV": -0.6}, "Ga 4s": {"electrons_per_atom": 1.2, "centre_eV": -5.74, "lower_mark_eV": -9.8, "upper_mark_eV": -1.5}, "Ga 4p": {"electrons_per_atom": 1.9, "centre_eV": -3.89, "lower_mark_eV": -8.6, "upper_mark_eV": -0.7}, "Sn 5s": {"electrons_per_atom": 1.5, "centre_eV": -6.83, "lower_mark_eV": -10.0, "upper_mark_eV": -2.1}, "Sn 5p": {"electrons_per_atom": 2.3, "centre_eV": -3.07, "lower_mark_eV": -7.8, "upper_mark_eV": -0.6}}, "states_at_the_fermi_level_per_eV_per_atom": 0.4, "mean_states_per_eV_per_atom_in_ranges_from_the_fermi_level": {"−1.5 to 0 eV": 0.42, "−0.3 to 0 eV": 0.41, "0 to 0.3 eV": 0.4, "0 to 1.5 eV": 0.44}, "shares_at_the_fermi_level_percent": {"In 5p": 33, "Ga 4p": 22, "Sn 5p": 17, "In 5s": 13, "Ga 4s": 9, "Sn 5s": 4, "the rest": 2}, "states_at_the_fermi_level_per_eV_per_atom_of_its_element": {"In 5s": 0.12, "In 5p": 0.29, "Ga 4s": 0.094, "Ga 4p": 0.24, "Sn 5s": 0.078, "Sn 5p": 0.37}}, "ground_state": {"method": "r²SCAN", "program": "our DFT code", "energy_above_hull_meV_per_atom": 93, "magnetic_order": "none"}, "notes_on_the_results": {"notes": ["Within 1.5 eV of the Fermi level the density of states, per eV and atom and averaged over about 0.1 eV, is highest (0.48) at the lower end of that range. Within 1.5 eV of the Fermi level it is lowest (0.39) at −0.95 eV.", "The remaining notes are on the crystal's structure and ground state.", "The crystal's relaxation moved far from the starting structure."]}, "run_times": {"this_property": ["Our DFT code, r²SCAN single point with density of states (11 atoms, 605 k-points, 3,969-point k-mesh for the density of states): 2.5 min on 16 vCPUs (AMD EPYC)."]}}